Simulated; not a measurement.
{"formula": "NaAt", "space_group": "Fm-3m", "property": "effective masses", "method": {"name": "r²SCAN+rVV10 without spin–orbit coupling or phonons, as the bare bands' conductivity masses, averaged over each edge's carriers at 300 K", "program": "The DFT code and BoltzTraP2 26.3.1", "known_error": "Without spin–orbit coupling, masses in compounds of Tl, Pb, Bi, Po or At can be far off, and in our tests on two lead chalcogenides were about four times the measured ones or more."}, "notes": ["The distance to the next band is the least at one k-point, among the states within 0.1 eV of the edge.", "Spin–orbit coupling on its heavy atoms can change the masses markedly.", "Spin–orbit coupling splits a degenerate valence top, and in our tests on nine cubic crystals made the holes' density-of-states mass 1.8 times lighter.", "The remaining notes are on the crystal's structure and ground state.", "Nearly all the compounds of At from which the hull is built are copies of like elements' compounds, so a missing competing phase is likelier than usual.", "Spin–orbit coupling, left out unless a result names it, is strong in At. In our r²SCAN tests it raised four astatides' formation energies by 0.2 eV per At atom, lowered KAtF₄'s by as much, and narrowed the astatides' gaps by up to 0.9 eV.", "The gap in r²SCAN+rVV10 is typically 20 to 30% too narrow, by our tests.", "With spin–orbit coupling a gap in r²SCAN+rVV10 is usually too narrow, so it needn't be nearer the real one than the gap without."], "structure": {"cell": {"a": 6.586}, "sites": [["Na", "4a", 0, 0, 0], ["At", "4b", 0.5, 0.5, 0.5]], "relaxed_in": "r²SCAN+rVV10", "starting_structure": "a guess, made by putting other elements into another crystal's structure, with its cell estimated from like compounds, by learned potentials and a fit to DFT's volumes"}, "values": {"electron_mass_mₑ": 0.21, "electron_density_of_states_mass_mₑ": 0.21, "effective_density_of_conduction_states_at_300_K_per_cm3": 2.4e+18, "conduction_bottom_at": "Γ", "distance_to_the_next_conduction_band_eV": 4.71, "hole_mass_mₑ": 1.5, "hole_density_of_states_mass_mₑ": 4.4, "effective_density_of_valence_states_at_300_K_per_cm3": 2.3e+20, "valence_top_at": "Γ", "distance_to_the_next_valence_band_eV": 0.0}, "ground_state": {"method": "r²SCAN+rVV10", "program": "dft", "energy_above_hull_meV_per_atom": 0, "magnetic_order": "none"}, "notes_on_the_results": {"notes": ["Three bands meet at the valence top, to within 5 meV."]}, "run_times": {"this_property": ["r²SCAN+rVV10 single point with band energies, 6 runs (2 atoms, 5×5×5 k-mesh): from 4 s (bands at 35 k-points) to 8 s (bands at 202 k-points) on 4 vCPUs (Intel Xeon), summing to 38 s.", "BoltzTraP2, band interpolation and Boltzmann transport (2 atoms, 4 bands, 370 irreducible k-points): 21 s on 4 vCPUs (Intel Xeon).", "Together these used 3.9 vCPU-minutes."]}}